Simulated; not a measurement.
{"formula": "Ca4LaIn5", "space_group": "P4/mmm", "property": "relaxed structure and formation energy", "method": {"name": "r²SCAN", "program": "dft", "known_error": "On alloys and other crystals with few anions or none in our tests, it missed measured formation enthalpies by 0.05 eV per atom and volumes by 1.5% on average. Its competing phases and elements may have used any of our builds. Put on one zero, their energies agreed within 0.13 meV per atom in nine of ten, but about one magnetic run in fifty ended in another state."}, "notes": ["A learned potential took the relaxation's first steps, and DFT finished it. No distortion of lower symmetry was looked for, except any that an order of spins or orbitals brings, so the crystal may be unstable against one.", "The hull is built from a list of measured and predicted phases of these elements, in the same method. Most of those were relaxed by a learned potential and then loosely by DFT, which in a few left the potential's cell as it was.", "The states at the Fermi level are averaged over about 0.1 eV.", "A label such as Ca1 counts that element's sites, in the structure's order.", "The formation energy is relative to fcc Ca, double hcp La and tetragonal In.", "Our list of phases has no other structure of this formula, so none was compared."], "values": {"formation_energy_eV_per_atom": -0.591, "energy_above_hull_meV_per_atom": 10, "cohesive_energy_eV_per_atom": 3.02, "band_gap_eV": 0.0, "states_at_fermi_level_per_eV_per_atom": 0.49, "unenhanced_sommerfeld_coefficient_mJ_per_K2_per_mol_of_atoms": 1.15, "density_g_per_cm3": 5.03, "volume_Å3_per_atom": 28.81, "magnetic_order": "none", "dimensions_of_bonding": 3, "is_polar": false, "nearest_neighbours_Å": {"Ca–In": 3.31, "La–In": 3.43}, "neighbours": {"Ca1": "8 In (4 at 3.31 and 4 at 3.32 Å) and 5 Ca (1 at 3.80 and 4 at 3.85 Å)", "Ca2": "8 In at 3.33 Å and 6 Ca (1 at 3.80, 1 at 3.83 and 4 at 3.85 Å)", "La": "8 In at 3.43 Å and 4 La at 3.85 Å", "In1": "8 Ca at 3.33 Å [cube]", "In2": "4 Ca at 3.32 Å and 4 La at 3.43 Å", "In3": "8 Ca (4 at 3.31 and 4 at 3.33 Å)"}, "shortest_distances_of_other_pairs_Å": {"In–In": 3.79, "Ca–La": 3.99}, "lowest_mixture_of_other_formulas": [{"formula": "CaIn", "space_group": "I4/mmm", "share_of_atoms": 0.8, "formation_energy_eV_per_atom": -0.586, "structure_is_from": "the Materials Project"}, {"formula": "LaIn", "space_group": "I4/mmm", "share_of_atoms": 0.2, "formation_energy_eV_per_atom": -0.66, "structure_is_from": "our own calculations"}], "energy_above_that_mixture_meV_per_atom": 10}, "structure": {"cell": {"a": 3.852, "c": 19.42}, "sites": [["Ca", "2g", 0, 0, 0.2055], ["Ca", "2g", 0, 0, 0.4014], ["La", "1a", 0, 0, 0], ["In", "1d", 0.5, 0.5, 0.5], ["In", "2h", 0.5, 0.5, 0.1074], ["In", "2h", 0.5, 0.5, 0.3027]], "relaxed_in": "r²SCAN", "before_relaxation": {"source": "a calculated one from the Alexandria database", "space_group": "P4/mmm", "cell": {"a": 3.898, "c": 19.165}, "sites": [["Ca", "2g", 0, 0, 0.2058], ["Ca", "2g", 0, 0, 0.4015], ["La", "1a", 0, 0, 0], ["In", "1d", 0.5, 0.5, 0.5], ["In", "2h", 0.5, 0.5, 0.1068], ["In", "2h", 0.5, 0.5, 0.3032]]}}, "notes_on_the_results": {"notes": ["The relaxed crystal is itself among the listed phases, one from Alexandria.", "No lower state came from starting with parallel or opposed spins."]}, "run_times": {"relaxation_and_ground_state": ["The learned potential PET-MAD, first guess at the structure, which DFT may not use (10 atoms): 12 s on 4 vCPUs (Intel Xeon).", "r²SCAN single point, 8 runs (10 atoms): from 8 s (128 k-points, light settings) to 33 s (36 k-points, spin-polarised) on 4 vCPUs (AMD EPYC), summing to 2.4 min.", "r²SCAN single point, 3 runs (20 atoms, spin-polarised, light settings): from 8 s (81 k-points) to 13 s (98 k-points) on 16 vCPUs (AMD EPYC), summing to 32 s.", "r²SCAN relaxation, 2 runs (10 atoms): 13 s (128 k-points, 7 steps) and 13 s (324 k-points, 5 steps) on 16 vCPUs (AMD EPYC).", "r²SCAN single point with band energies (10 atoms, 144 k-points, bands at 111 k-points): 13 s on 16 vCPUs (AMD EPYC).", "Together these used 29 vCPU-minutes."]}}